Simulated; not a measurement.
{"formula": "Y2MgPt4Al3", "space_group": "P-4m2", "property": "optical response and colour of a metal", "method": {"name": "r²SCAN", "program": "dft", "known_error": "In our tests on 21 metals, its reflectance near 633 nm missed the measured one by 4 percentage points in the median, but by 19 to 28 in copper, TiN and AuAl₂, and in an earlier test by 38 in VN."}, "notes": ["The spectrum is that of independent particles, without local fields or spin–orbit coupling. The free electrons' damping isn't calculated, but taken as 0.1 eV. The transitions between bands are smeared by 0.1 eV, and their lifetimes, which would smooth peaks and dips, are left out.", "A reflectance is a flat surface's at normal incidence, and the colour is that of its mirror reflection in daylight. They and ε are means over polarisations. The film is free-standing and has that mean ε, and the sunlight is AM1.5G. The sphere is far smaller than the wavelength, and a value for a range is a mean over photon energy. The dip is the lowest clear local minimum from 390 to 750 nm, and its place is only rough.", "The lowest plasmon is taken as the first energy at which ε₁ rises through zero with an ε₂ under 2, or under 5 if that zero is sharp. The strongest peak of energy loss can lie far higher. Over 8 eV ε₁ often grazes zero, so the plasmon can be many eV wide, and another zero could have counted. Its energy hasn't been tested against measurement."], "values": {"unscreened_plasma_energy_of_free_electrons_eV": 4.41, "least_unscreened_plasma_energy_over_polarisations_eV": 3.68, "polarisation_of_plasmon_and_onset": "across c", "lowest_plasmon_eV": 15.3, "interband_onset_eV": null, "reflectance_percent": {"450 nm": 34, "550 nm": 57, "633 nm": 62, "650 nm": 63}, "permittivity_at_633_nm": {"ε1": -6.7, "ε2": 12}, "dip_in_reflectance": {"wavelength_nm": 440, "reflectance_percent": 34}, "interband_ε2": {"0.5 eV": 92, "0.75 eV": 52, "1 eV": 36, "1.25 eV": 23, "1.5 eV": 18, "2 eV": 12, "3 eV": 9.0, "5 eV": 7.6}, "plasmonic_quality_−ε1/ε2_at_633_nm": 0.54, "colour_CIELAB": {"L*": 80, "a*": -3, "b*": 21, "C*": 22}, "sunlight_absorbed_by_an_opaque_piece_percent": 37, "daylight_through_a_10_nm_film_percent": 38, "width_of_hyperbolic_range_eV": 0.0, "absorption_of_a_small_sphere_in_water_um2_per_um3": {"400 to 700 nm": 26, "700 to 1350 nm": 5.2}, "mean_interband_ε2_from_800_to_2500_nm": 40}, "structure": {"cell": {"a": 4.111, "c": 10.967}, "sites": [["Y", "2g", 0, 0.5, 0.2541], ["Mg", "1a", 0, 0, 0], ["Pt", "1c", 0.5, 0.5, 0.5], ["Pt", "1d", 0, 0, 0.5], ["Pt", "2g", 0, 0.5, 0.8526], ["Al", "1b", 0.5, 0.5, 0], ["Al", "2g", 0, 0.5, 0.6282]], "relaxed_in": "r²SCAN", "starting_structure": "a calculated one from the Alexandria database"}, "ground_state": {"method": "r²SCAN", "program": "dft", "energy_above_hull_meV_per_atom": 45, "magnetic_order": "none"}, "notes_on_the_results": {"notes": ["The free electrons' plasma energy is 4.41 eV (4.7 across c and 3.7 along c). The plasmon is given for light polarised across c, where the crystal conducts best. That polarisation's ε₁ first rises through zero at 2.73 eV, but with an ε₂ of 8.3 that is too damped to count as a plasmon. The lowest zero that is sharp, or has little loss, is the plasmon at 15.30 eV.", "Up to 8 eV, the mean ε₂ of the transitions between bands has a local peak of 10 at 3.9 eV. For light polarised across c, the ε₂ of the transitions between bands is already over 1 at 0.3 eV, the lowest energy that is looked at, so no onset is given. A clear window, in which it stays under 1 just above the plasmon, is looked for only where the plasmon lies under 5 eV.", "At 633 nm, by axis, ε is −5.2 + 15i across c and −9.8 + 6.8i along c. Depending on the polarisation, it reflects 57% across c and 72% along c, a contrast of 15 points.", "Between 0.5 and 5 eV, a small sphere of it in water absorbs with its most prominent peak at 2.56 eV, where its cross-section for each volume is 40 μm² per μm³ and ε is −1.6 + 4.4i for the polarisation that absorbs most. By 5 eV that cross-section has risen further, to 65. The sphere's plasmon needs ε₁ near −3.5 and a small ε₂.", "From 4.18 eV to 4.84 eV, ε₁ is negative for one polarisation and positive for another, and that is the widest of several such stretches. But to count as hyperbolic it has to be larger in size than ε₂ in both, and no such range is 0.05 eV wide. Within that stretch it comes nearest at 4.68 eV, where ε is 0.66 + 7.5i across c and −2.5 + 9.0i along c."]}, "run_times": {"this_property": ["r²SCAN single point with independent-particle optics (10 atoms, 324 k-points, 162-point k-mesh for the optics, 145 bands, k·p interpolation between the k-points): 2.2 min on 4 vCPUs (Intel Xeon)."]}}